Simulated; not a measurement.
{"formula": "MgCr2Ge4O12", "space_group": "C2", "property": "refractive index and optical absorption", "method": {"name": "r²SCAN+U by independent particles, moved to HSE06's gap, without excitons, local fields, phonons or spin–orbit coupling", "program": "dft", "known_error": "We have no test on magnets, and in our tests on 54 other crystals with direct gaps over 1.2 eV, it missed the refractive index measured below the gap by 3% on average."}, "notes": ["In a magnet one shift for all transitions is crude, and those within an ion's own shell, which colour many such crystals, are missing.", "The onsets share the error of HSE06's gap. In our tests on 44 magnetic insulators of 3d metals, HSE06 missed the measured gap, mostly an edge of absorption, by 0.7 eV on average, and was usually too wide.", "Coordinates of k are in the reciprocal axes of the conventional cell.", "The remaining notes are on the crystal's structure and ground state.", "In our tests on oxides, the gap in r²SCAN with a U missed measured ones by 0.5 eV on average, and was about as often too wide as too narrow.", "r²SCAN+U can choose the wrong magnetic order, or give one to a crystal that really has none."], "caution": "The crystal's structure or ground state is in some doubt; see the notes after the results.", "structure": {"cell": {"a": 10.26, "b": 8.688, "c": 5.431, "beta": 112.46}, "sites": [["Mg", "2a", 0, -0.0005, 0], ["Cr", "2a", 0, 0.6341, 0], ["Cr", "2b", 0, 0.8098, 0.5], ["Ge", "4c", 0.2046, 0.3208, 0.985], ["Ge", "4c", 0.2143, 0.1266, 0.5056], ["O", "4c", 0.1028, 0.6445, 0.3939], ["O", "4c", 0.1076, 0.8158, 0.8995], ["O", "4c", 0.1187, 0.9572, 0.4131], ["O", "4c", 0.139, 0.2563, 0.6584], ["O", "4c", 0.1444, 0.1851, 0.1588], ["O", "4c", 0.1578, 0.5057, 0.0254]], "relaxed_in": "r²SCAN+U (U = 1 eV on Cr)", "starting_structure": "a calculated one from the Materials Project"}, "values": {"refractive_index_at_long_wavelengths": 1.82, "electronic_permittivity": 3.31, "refractive_index_at_589_nm": 1.85, "refractive_index_at_589_nm_by_polarisation": {"along c": 1.84, "along b": 1.85, "perpendicular to the bc plane": 1.86}, "birefringence_at_long_wavelengths": 0.018, "birefringence_at_589_nm": 0.02, "abbe_number": 42, "onset_of_direct_absorption_at_1_per_μm_eV": 4.59, "onset_above_band_gap_eV": 0.19, "onset_of_direct_absorption_at_10_per_μm_eV": 6.31, "direct_absorption_at_589_nm_per_μm": 0, "efficiency_of_an_ideal_solar_cell_0.5_μm_thick_by_direct_absorption_percent": 0.0}, "ground_state": {"method": "r²SCAN+U", "program": "dft", "energy_above_hull_meV_per_atom": 59, "magnetic_order": "ferromagnetic", "kind_of_order_is_decided_in_this_method": false}, "notes_on_the_results": {"notes": ["Every transition is moved up by 1.59 eV, which makes the least direct gap 4.44 eV, as in HSE06. The band gap in HSE06 is 4.40 eV, and without phonons nothing is absorbed between the two.", "The transition across r²SCAN+U's least direct gap, at the zone-boundary point k = (0, 0, 0.5), is weak: its Kane energy 2|p|²/m is 0.03 eV, as a mean over polarisations. No transition at that point up to 3.0 eV higher has a mean Kane energy of 1 eV.", "Some polarisation reaches 1 per μm at 4.56 eV, and at 4.86 eV all of them do, a spread of 0.31 eV. The first polarisation lies along a and the last at 10° from c, 78° apart.", "Up to 11 eV, the mean ε₂, smoothed by 0.1 eV, has peaks of 0.49 at 5.4 eV and 3.9 at 7.7 eV.", "The remaining notes are on the crystal's structure and ground state.", "The magnetic order is undecided, since the lowest states are too close to rank with confidence.", "The gap depends on the order: in r²SCAN+U and on the same k-points, another state, with opposed spins and no net moment, has a gap that is 0.12 eV wider."]}, "run_times": {"this_property": ["HSE06 single point with band energies (19 atoms, 36 k-points, bands at 4 k-points, spin-polarised): 59 s on 16 vCPUs (AMD EPYC).", "r²SCAN+U single point with independent-particle optics (19 atoms, 240 k-points, 148 bands, k·p interpolation between the k-points, spin-polarised): 1.7 min on 16 vCPUs (AMD EPYC).", "r²SCAN+U single point with independent-particle optics (19 atoms, 240 k-points, 1 k-point for the optics, 39 empty bands, spin-polarised): 81 s on 16 vCPUs (AMD EPYC).", "Together these used 65 vCPU-minutes."]}}